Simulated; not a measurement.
{"formula": "RbYHgS3", "space_group": "Cmcm", "property": "relaxed structure and formation energy", "method": {"name": "r²SCAN+rVV10", "program": "dft"}, "notes": ["A learned potential took the relaxation's first steps, and DFT finished it. No distortion of lower symmetry was looked for, except any that an order of spins or orbitals brings, so the crystal may be unstable against one.", "The values with spin–orbit coupling rest on a further run, with no atom moved. All the others leave it out.", "The hull is built from a list of measured and predicted phases of these elements, in the same method. Most of those were relaxed by a learned potential and then loosely by DFT, which in a few left the potential's cell as it was.", "In our tests the cohesive energies of 22 transition metals missed by 0.4 eV per atom on average, and a compound carries its elements' errors in proportion.", "A label such as S1 counts that element's sites, in the structure's order.", "Our list of phases has no other structure of this formula, so none was compared.", "The gap in r²SCAN+rVV10 is typically 20 to 30% too narrow, by our tests."], "structure": {"cell": {"a": 4.095, "b": 14.645, "c": 10.637}, "sites": [["Rb", "4c", 0, 0.2633, 0.25], ["Y", "4a", 0, 0, 0], ["Hg", "4c", 0, 0.5557, 0.25], ["S", "4c", 0, 0.9412, 0.25], ["S", "8f", 0, 0.3748, 0.5398]], "relaxed_in": "r²SCAN+rVV10", "before_relaxation": {"source": "a calculated one from the Open Quantum Materials Database", "space_group": "Cmcm", "cell": {"a": 4.129, "b": 15.133, "c": 10.723}, "sites": [["Rb", "4c", 0, 0.263, 0.25], ["Y", "4a", 0, 0, 0], ["Hg", "4c", 0, 0.5533, 0.25], ["S", "4c", 0, 0.941, 0.25], ["S", "8f", 0, 0.3784, 0.5395]]}}, "values": {"formation_energy_eV_per_atom": -1.502, "energy_above_hull_meV_per_atom": 33, "cohesive_energy_eV_per_atom": 4.03, "band_gap_eV": 2.33, "gap_is_direct": true, "least_direct_gap_eV": 2.33, "density_g_per_cm3": 4.91, "volume_Å3_per_atom": 26.58, "magnetic_order": "none", "formation_energy_with_spin_orbit_eV_per_atom": -1.511, "band_gap_with_spin_orbit_eV": 2.3, "least_direct_gap_with_spin_orbit_eV": 2.3, "dimensions_of_bonding": 3, "is_polar": false, "nearest_neighbours_Å": {"Hg–S": 2.46, "Y–S": 2.78, "Rb–S": 3.31}, "neighbours": {"Rb": "8 S (2 at 3.31, 2 at 3.49 and 4 at 3.64 Å)", "Y": "6 S (4 at 2.78 and 2 at 2.80 Å) [YS₆ octahedron, angles 85 to 95°]", "Hg": "4 S (2 at 2.46 and 2 at 2.65 Å) [HgS₄ tetrahedron, angles 101 to 131°]", "S1": "2 Hg at 2.65 Å, 2 Y at 2.80 Å and 2 Rb at 3.31 Å", "S2": "1 Hg at 2.46 Å, 2 Y at 2.78 Å and 3 Rb (1 at 3.49 and 2 at 3.64 Å)"}, "shortest_distances_of_other_pairs_Å": {"Y–Hg": 3.45, "Rb–Hg": 3.66}, "lowest_mixture_of_other_formulas": [{"formula": "RbYS2", "space_group": "R-3m", "share_of_atoms": 0.667, "formation_energy_eV_per_atom": -2.182, "structure_is_from": "the Materials Project"}, {"formula": "HgS", "space_group": "P3_221", "share_of_atoms": 0.333, "formation_energy_eV_per_atom": -0.242, "structure_is_from": "the Materials Project"}], "energy_above_that_mixture_meV_per_atom": 33}, "notes_on_the_results": {"notes": ["Through its 6 S, Y shares edges with 2 Y and 4 Hg, and corners with 2 Y (Y–S–Y 144°). Through its 4 S, Hg shares edges with 4 Y, and corners with 2 Hg (Hg–S–Hg 101°). That count leaves out Rb.", "The formation energy is relative to bcc Rb, hcp Y (ferromagnetic in r²SCAN+rVV10, unlike the real metal; the moments lower that metal by about 40 meV per Y atom), solid Hg and orthorhombic S₈.", "No moments survive from a start with parallel spins.", "The band gap is direct, at Γ."], "on_the_method": {"known_error": "On compounds with a large volume per atom in our tests, it missed measured formation enthalpies by 0.06 eV per atom and volumes by 1.7% on average. Its competing phases and elements may have used any of our builds. Put on one zero, their energies agreed within 0.13 meV per atom in nine of ten, but about one magnetic run in fifty ended in another state."}}, "run_times": {"relaxation_and_ground_state": ["The learned potential PET-MAD, first guess at the structure, which DFT may not use (12 atoms): 13 s on 4 vCPUs (AMD EPYC).", "r²SCAN+rVV10 single point, 3 runs (12 atoms): from 19 s (24 k-points) to 29 s (48 k-points, spin-polarised) on 4 vCPUs (Intel Xeon), summing to 69 s.", "r²SCAN+rVV10 relaxation (12 atoms, 48 k-points, 7 steps): 14 s on 16 vCPUs (Intel Xeon).", "r²SCAN+rVV10 single point with band energies (12 atoms, 48 k-points, bands at 52 k-points): 10 s on 16 vCPUs (Intel Xeon).", "r²SCAN+rVV10 single point with band energies (12 atoms, 48 k-points, bands at 4 k-points): 14 s on 4 vCPUs (Intel Xeon).", "r²SCAN+rVV10+SOC single point with band energies (12 atoms, 24 k-points, bands at 8 k-points): 15 s on 16 vCPUs (Intel Xeon).", "Together these used 17 vCPU-minutes."]}}